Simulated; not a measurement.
{"formula": "C8H6ClNO2", "space_group": "P2_12_12_1", "property": "orbital make-up of the electronic states", "method": {"name": "r²SCAN+rVV10, with Löwdin's projections of the states", "program": "our DFT code", "known_error": "In our tests on 61 crystals, our DFT code and VASP agreed within 0.05 eV on a centre and 1 point on a share nine times in ten, but another choice of orbitals often changes a share by 10 to 60% of itself, and typically moves a centre by 0.1 eV, or by 0.3 for an early metal's d and 0.7 for a metal's p."}, "notes": ["Our DFT code projects the states on free atoms' orbitals, made orthogonal by Löwdin's method, and our own script averages over energy, so counts and shares are approximate.", "A shell's centre is the mean energy of the middle 80% of its filled states, over all its element's atoms, and its marks are the means around their 10% and 90% points. Its count includes its share of the bonds, so a formally empty shell has one too.", "Energies are from the valence-band top, and states are counted down to −12 eV. A shell may have gaps between its marks, so its centre is a mean and needn't be a level. Weight in a distant band can pull a mark far out, and the centre too.", "The shares of the highest filled and the lowest empty state are means over any states that are degenerate with them. Those within 0.3 eV can differ, since a flatter band nearby can outweigh that state.", "The rest of the states lies in shells that aren't named, such as most elements' outer s, or in no orbital, as between the atoms.", "The remaining notes are on the crystal's structure and ground state.", "In a crystal of molecules, the gap in r²SCAN+rVV10 was typically 35 to 45% narrower than by G₀W₀ in our tests."], "caution": "Some of these results are doubtful; see the notes after them.", "structure": {"cell": {"a": 4.426, "b": 7.693, "c": 20.942}, "sites": [["C", "4a", 0.0365, 0.1943, 0.1083], ["C", "4a", 0.0738, 0.8892, 0.1349], ["C", "4a", 0.0519, 0.5523, 0.3545], ["C", "4a", 0.1352, 0.2647, 0.7896], ["C", "4a", 0.1273, 0.9901, 0.5486], ["C", "4a", 0.2039, 0.8863, 0.3207], ["C", "4a", 0.2489, 0.173, 0.0603], ["C", "4a", 0.2157, 0.1294, 0.5863], ["H", "4a", -0.0019, 0.2789, 0.3368], ["H", "4a", -0.0352, 0.0095, 0.5107], ["H", "4a", 0.0119, 0.9219, 0.2901], ["H", "4a", 0.1312, 0.5315, 0.7869], ["H", "4a", 0.1436, 0.0031, 0.8237], ["H", "4a", 0.1838, 0.7156, 0.532], ["O", "4a", 0.0581, 0.7418, 0.7522], ["O", "4a", 0.1012, 0.8514, 0.384], ["N", "4a", 0.2241, 0.4233, 0.8083], ["Cl", "4a", 0.0574, 0.3321, 0.5721]], "relaxed_in": "r²SCAN+rVV10", "starting_structure": "a measured one from the Crystallography Open Database"}, "values": {"filled_shells": {"C 2p": {"electrons_per_atom": 2.6, "centre_eV": -5.66, "lower_mark_eV": -10.0, "upper_mark_eV": -1.3}, "H 1s": {"electrons_per_atom": 0.6, "centre_eV": -6.48, "lower_mark_eV": -10.3, "upper_mark_eV": -3.6}, "O 2p": {"electrons_per_atom": 4.5, "centre_eV": -4.49, "lower_mark_eV": -8.5, "upper_mark_eV": -1.3}, "N 2p": {"electrons_per_atom": 3.7, "centre_eV": -6.62, "lower_mark_eV": -11.5, "upper_mark_eV": -1.4}, "Cl 3p": {"electrons_per_atom": 5.1, "centre_eV": -3.4, "lower_mark_eV": -6.8, "upper_mark_eV": -1.8}}, "shares_within_0.3_eV_of_the_valence_band_top_percent": {"C 2p": 58, "O 2p": 20, "Cl 3p": 9, "N 2p": 9, "H 1s": 2, "the rest": 2}, "shares_within_0.3_eV_of_the_conduction_band_bottom_percent": {"C 2p": 74, "O 2p": 14, "H 1s": 3, "N 2p": 2, "Cl 3p": 1, "the rest": 6}, "shares_of_the_highest_filled_state_percent": {"C 2p": 62, "O 2p": 18, "N 2p": 10, "Cl 3p": 7, "H 1s": 2, "the rest": 2}, "shares_of_the_lowest_empty_state_percent": {"C 2p": 76, "O 2p": 12, "H 1s": 4, "N 2p": 2, "Cl 3p": 1, "the rest": 6}}, "ground_state": {"method": "r²SCAN+rVV10", "program": "our DFT code", "energy_above_hull_meV_per_atom": 279, "magnetic_order": "none"}, "notes_on_the_results": {"notes": ["What a shell has below the lowest energy that is counted, as in the 2s bands of N, O and F, is left out, so its count can be short. That limit may run through a band here, so the marks and centres of H 1s and N 2p may depend on it."]}, "run_times": {"this_property": ["Our DFT code, r²SCAN+rVV10 single point with density of states (72 atoms, 72 k-points, 312-point k-mesh for the density of states): 4.1 min on 16 vCPUs (AMD EPYC)."]}}